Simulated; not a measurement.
{"formula": "Be2GeSiAs4", "space_group": "I-4", "property": "point defect", "of": {"defect": "Li on Be's site", "site": ["Be", "2c", 0, 0.5, 0.25]}, "method": {"name": "HSE06 supercell at one k-point, with the atoms held where r²SCAN left them after a search in PBEsol, and corrected for its size", "program": "VASP 6.6.1, with our DFT code for the band gap and the permittivities, and pydefect 0.10.1 for the correction", "known_error": "Only two deep acceptors' levels were checked, which were 0.06 and 0.13 eV deeper than measured."}, "notes": ["Charges from +1 to −1 were calculated, in a supercell of 48 atoms whose images lie 10.0 Å apart. There, at one mean-value k-point, away from Γ, VASP relaxed nine defect structures with PBEsol, and then, with r²SCAN, the best at each charge that the defect held. A relaxation stops, often at its first step in the second functional, once it is predicted to gain under 4 meV more in the first or 8 meV in the second, and that gain is counted. One that runs out of steps may have up to 50 meV left. The size correction (after Kumagai and Oba) uses a static permittivity of 11.3 to 11.6 by axis. Of two sites it is on the one that is lowest at a charge of −1, by 0.07 eV in PBEsol. Its other charges were started only there, and on another site its levels may differ.", "Only the nearest neighbours are listed, so longer bonds may be left out.", "A shallow level's depth isn't the hybrid's own, since the model takes its mass and permittivity from the study in r²SCAN."], "structure": {"cell": {"a": 5.367, "c": 10.745}, "sites": [["Be", "2a", 0, 0, 0], ["Be", "2c", 0, 0.5, 0.25], ["Ge", "2b", 0, 0, 0.5], ["Si", "2d", 0, 0.5, 0.75], ["As", "8g", 0.2274, 0.2441, 0.1273]], "relaxed_in": "r²SCAN", "starting_structure": "a calculated one from the Open Quantum Materials Database"}, "values": {"host_band_gap_eV": 1.26, "stable_charges": [0, -1], "transition_levels": [{"charges": "0/-1", "above_valence_band_eV": 0.04, "below_conduction_band_eV": 1.21, "kind": "shallow acceptor"}]}, "ground_state": {"method": "r²SCAN", "program": "our DFT code", "energy_above_hull_meV_per_atom": 0, "magnetic_order": "none"}, "notes_on_the_results": {"notes": ["VASP then ran HSE06 on two of the defect's structures and on the perfect cell, with the atoms held. Those are the states that were stable in r²SCAN or might become so, and the hybrid hasn't tested any other charge. The valence-band top is the perfect cell's highest level, moved by r²SCAN's step from its k-point to the true top, and the gap of 1.3 eV is HSE06's by our DFT code.", "As the Fermi level rises through the gap, the defect's charge goes from 0 to −1. (0/−1) is shallow: no deeper state of its hole was found, and a hydrogen-like model with a calculated band mass of 0.41 free-electron masses binds it by roughly 0.042 eV. No positive state was found to be stable in the gap.", "Counting from the valence-band top, the study from r²SCAN's energies, in the same gap, has (0/−1) shallow, about 0.042 eV from the valence-band top by a hydrogen-like model.", "At a charge of −1, it has 4 As at 2.38 Å, where Be had 4 As at 2.26 Å.", "The remaining notes are on the crystal's structure and ground state.", "At its size, the gap in r²SCAN is typically 20 to 40% too narrow, by our tests, and can be under half the real one."]}, "run_times": {"this_property": ["Our DFT code, r²SCAN single point (8 atoms, 75 k-points): 5 s on 4 vCPUs (AMD EPYC).", "Our DFT code, HSE06 single point with band energies (8 atoms, 5×5×5 k-mesh, bands at 2 k-points): 59 s on 16 vCPUs (AMD EPYC).", "Our DFT code, r²SCAN single point with band energies (8 atoms, 128 k-points, bands at 4 k-points): 10 s on 4 vCPUs (AMD EPYC).", "Our DFT code, r²SCAN DFPT Γ-point phonons, permittivity and Born charges with their ground state (8 atoms, 128 k-points, 432-point k-mesh for the density and further k-points of its own for the field's response): 75 s on 16 vCPUs (AMD EPYC).", "pydefect, finite-size charge corrections, 10 runs: 2 s each on 4 vCPUs (AMD EPYC), summing to 20 s.", "Its runs, timed or not, include those on the perfect crystal, and the semilocal search for the defect's structures."]}}